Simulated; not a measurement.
{"formula": "Sr3BiN", "space_group": "P6_3/mmc", "property": "spin–orbit splittings at the band edges", "method": {"name": "r²SCAN with spin–orbit coupling", "program": "dft", "known_error": "In our tests on 11 semiconductors with no atom heavier than tellurium, r²SCAN's split-off energies were typically 5% under the measured ones (in Carrier and Wei, arXiv:cond-mat/0403409), while its gaps are usually too narrow, and its spin splittings have had only one test against measurement (Sakano et al., arXiv:1205.3005)."}, "notes": ["The bands, and so the gap, were made self-consistent with spin–orbit coupling, with no atom moved.", "The crystal has an inversion, which with time reversal keeps every level twofold, so no band's spins are split.", "The remaining notes are on the crystal's structure and ground state.", "Without spin–orbit coupling, the gap in r²SCAN+rVV10 of a compound of Pb, Bi or Po can be far wider than the real one, as it is in PbTe and Bi₂Te₃.", "With spin–orbit coupling a gap in r²SCAN+rVV10 is usually too narrow, so it needn't be nearer the real one than the gap without."], "caution": "Some of these results are doubtful; see the notes after them.", "structure": {"cell": {"a": 7.279, "c": 6.34}, "sites": [["Sr", "6h", 0.8455, 0.691, 0.25], ["Bi", "2c", "1/3", "2/3", 0.25], ["N", "2a", 0, 0, 0]], "relaxed_in": "r²SCAN+rVV10", "starting_structure": "a calculated one from the Alexandria database"}, "values": {"r²SCAN_gap_without_the_coupling_eV": 0.81, "r²SCAN_gap_with_the_coupling_eV": 0.62, "valence_top_at": "Γ", "conduction_bottom_at": "Γ", "valence_spin_splitting_meV": 0, "valence_spin_splitting_coefficient_α_eV_Å": 0, "conduction_spin_splitting_meV": 0, "conduction_spin_splitting_coefficient_α_eV_Å": 0}, "measured": ["Measured on Sr3BiN (Pm-3m): band gap 0.89 eV (powder, diffuse reflectance)."], "ground_state": {"method": "r²SCAN+rVV10", "program": "dft", "energy_above_hull_meV_per_atom": 19, "magnetic_order": "none"}, "notes_on_the_results": {"notes": ["Without the coupling, the valence edge at Γ has three levels within 381 meV. With it, the second pair of levels there lies 159 meV lower than the first, and the third 967 meV lower. The closest fit to one threefold level has a split-off energy of 842 meV. That doesn't count as a value, since levels so far apart may be unrelated, and fit by chance.", "Without the coupling, the conduction edge isn't a threefold level that lies clear of the other bands, so it gets no split-off energy.", "The remaining notes are on the crystal's structure and ground state.", "The crystal lies 19 meV per atom above another structure of this formula, one from the Materials Project in space group Pm-3m."]}, "run_times": {"this_property": ["r²SCAN single point, 2 runs (10 atoms): 9 s (4×4×4 k-mesh) and 11 s (150 k-points) on 4 vCPUs (AMD EPYC).", "r²SCAN single point with band energies, 2 runs (10 atoms, 5×5×5 k-mesh): 10 s (bands at 3 k-points) and 22 s (bands at 68 k-points) on 4 vCPUs (AMD EPYC).", "r²SCAN+SOC single point with band energies (10 atoms, 80 k-points, with a search for the band edges over many further k-points): 10 s on 16 vCPUs (AMD EPYC).", "Together these used 6.1 vCPU-minutes."]}}